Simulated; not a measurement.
{"molecule": "Zr(GeH3)Cl3", "what": "The cross section and rate for the ionisation of trichloro(germyl)zirconium by electrons, with its polarisability, in the gas", "formula": "H3Cl3GeZr", "ligands": {"GeH3": "germyl"}, "about": "Each species is calculated as one molecule in vacuum, in its lowest form found. Molecules are chosen to fill series, and some have never been made.", "series": ["The ions of M(GeH3)Cl3, in the gas", "The ions of ZrCl3X, in the gas"], "method": {"structure": "The lowest form found of the neutral, a singlet, from starts that the learned potential OrbMol-v2 proposed. It was relaxed in ωB97X-D3(BJ), in PySCF.", "cross_section": "The binary-encounter-Bethe (BEB) model of Kim and Rudd (Phys. Rev. A 50, 3954), a formula with no fitted constant, on the binding and kinetic energies of Hartree–Fock orbitals from PySCF 2.15.1. Those are in def2-TZVP. The level with the largest share (97%) of the orbital that ωB97X-D3(BJ)'s ion lacks is moved to ωB97M-V's vertical ionisation energy, as is any that lies above that, and the others keep Hartree–Fock's energies, which are often too deep. The rates depend strongly on those levels, so they're rougher than the peak. It's the total over all the ions that a collision gives, but leaves out excitation followed by autoionisation. Orbitals of like energies are listed together. Atoms beyond Ne have that basis uncontracted, and SBKJC core potentials, after Huo and Kim (Chem. Phys. Lett. 319, 576). Ionisation from those cores is left out.", "on_G₀W₀'s_levels": "The same sum, on ωB97X-D3(BJ)'s orbitals in that basis, with their binding energies from PySCF's G₀W₀ (density-fitted, by analytic continuation), and with no level moved. Each estimates a band of the photoelectron spectrum, without spin–orbit coupling, though beyond about 20 eV a real band often breaks up into satellites. Levels that DFT puts deeper than 40 eV only keep DFT's energies, and are marked so. A level's make-up is Löwdin's, in the free atoms' orbitals.", "dipole_and_polarisability": "ωB97M-V without its VV10 term, in PySCF, with all electrons in x2c-TZVPPall and diffuse functions. The polarisability is the electronic part alone, from the dipole in small static fields."}, "checks_against_measurements": ["On 1 measured peak cross section of a transition metal's compound, BEB on Hartree–Fock's levels is off by 0.30 Å² (2.0%), but that is too few to judge. BEB on G₀W₀'s levels is off by 9.7%.", "The rates, and the cross sections away from the peak, aren't checked.", "On 23 measured first photoelectron bands of transition metals' compounds (mostly closed shells), G₀W₀ is off by a mean of 0.25 eV (2.6%) and at most 0.7 eV, which passes the limit of 5% that was set beforehand. Their deeper levels aren't checked.", "On 16 measured polarisabilities (of hydrides, halides, three metallocenes and OsO4), ωB97M-V is off by a mean of 0.31 Å³ (3.6%), which passes the limit of 6% that was set beforehand, as do its trends. It had no case like this one, so this counts as unchecked."], "vertical_ionisation_energy_eV": {"ωB97M-V": 9.56, "PBE0-D3(BJ)": 9.45, "r²SCAN-D4": 9.35, "B2GP-PLYP-D3(BJ)": 9.51, "CCSD(T)": 9.59}, "Hartree–Fock_orbitals_[binding_eV,kinetic_eV,electrons]": [[10.3, 18.7, 2, "moved to the ionisation energy"], [12.7, 14.9, 4], [13.0, 23.5, 2], [13.5, 21.8, 6], [13.9, 22.3, 4], [14.6, 25.9, 4], [14.9, 24.3, 2], [20.0, 9.1, 2], [29.7, 16.2, 6], [43.9, 40.4, 6], [71.3, 27.8, 2]], "BEB_cross_section_Å²": {"10 eV": 0.0844, "12 eV": 0.486, "15 eV": 2.21, "20 eV": 6.72, "30 eV": 12.4, "50 eV": 16.5, "70 eV": 17.1, "100 eV": 16.3, "200 eV": 12.5, "500 eV": 7.16, "1000 eV": 4.29}, "its_peak": {"eV": 68, "Å²": 17.1}, "BEB_rate_coefficient_for_Maxwellian_electrons_m³_per_s": {"kT = 2 eV": {"value": 3.6e-16, "with_the_methods'_highest_and_lowest_ionisation_energies": [3.6e-16, 3.9e-16]}, "kT = 3 eV": {"value": 3.3e-15, "with_the_methods'_highest_and_lowest_ionisation_energies": [3.2e-15, 3.4e-15]}, "kT = 5 eV": {"value": 2.3e-14, "with_the_methods'_highest_and_lowest_ionisation_energies": [2.3e-14, 2.3e-14]}, "kT = 10 eV": {"value": 1.2e-13, "with_the_methods'_highest_and_lowest_ionisation_energies": [1.2e-13, 1.2e-13]}}, "on_G₀W₀'s_levels": {"G₀W₀_levels_[binding_eV,kinetic_eV,electrons,make-up]": [[9.6, 19.2, 2, "50% Ge 4p, 25% Zr 4d"], [12.0, 15.7, 4, "48% H 1s, 32% Ge 4p"], [12.2, 23.9, 2, "100% Cl 3p"], [12.6, 21.9, 6, "86% Cl 3p"], [12.9, 22.6, 4, "83% Cl 3p"], [13.5, 26.1, 4, "78% Cl 3p"], [13.8, 24.6, 2, "85% Cl 3p"], [18.0, 9.1, 2, "55% Ge 4s, 38% H 1s"], [24.9, 16.2, 6, "89% Cl 3s"], [38.6, 40.4, 6, "97% Zr 4p"], [62.8, 27.9, 2, "97% Zr 4s", "DFT's"]], "BEB_cross_section_Å²": {"10 eV": 0.0682, "12 eV": 0.458, "15 eV": 3.25, "20 eV": 8.3, "30 eV": 14.5, "50 eV": 18.8, "70 eV": 19.3, "100 eV": 18.2, "200 eV": 13.9, "500 eV": 7.86, "1000 eV": 4.7}, "its_peak": {"eV": 66, "Å²": 19.3}, "BEB_rate_coefficient_for_Maxwellian_electrons_m³_per_s": {"kT = 2 eV": 4.6e-16, "kT = 3 eV": 4.2e-15, "kT = 5 eV": 2.8e-14, "kT = 10 eV": 1.5e-13}, "agreement": "Its first level, at 9.63 eV, is 1% above ωB97M-V's vertical ionisation energy. Its peak is 13% above that on Hartree–Fock's levels, and its rate at kT = 3 eV is 28% above theirs."}, "in_ωB97M-V": {"dipole_moment_D": 0.7, "mean_polarisability_Å³": 18.2}, "atoms_in_ωB97X-D3(BJ)_Å": "Zr 0.000 0.000 0.000; Ge -1.731 0.734 1.937; H -0.994 1.142 3.225; H -2.593 1.931 1.502; H -2.689 -0.414 2.301; Cl 1.293 1.893 -0.298; Cl 1.111 -1.796 0.940; Cl -1.383 -0.529 -1.776", "run_times": ["ωB97X-D3(BJ) relaxations of a neutral species, with its vibrations, and its single points in four functionals and with spin–orbit coupling, and its ions at that structure, its Hartree–Fock orbitals and its dipole in small fields, in PySCF (8 atoms): 663 s on 8 vCPUs (AMD EPYC).", "ωB97X-D3(BJ) single points of a neutral and its cation, with the neutral's Hartree–Fock orbitals and G0W0 levels, in PySCF (8 atoms): 148 s on 4 vCPUs (Intel Xeon)."]}